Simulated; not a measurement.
{"formula": "SrRhGeSi2", "space_group": "I4mm", "property": "plasma frequency and Fermi velocity", "method": {"name": "r²SCAN", "program": "The DFT code and BoltzTraP2 26.3.1", "known_error": "In our tests on 28 metals, its plasma frequencies missed the measured ones by 13% in the median and were mostly too high, most of all in the magnets Fe and FeSn, at 1.7 and 2.6 times the measured."}, "notes": ["BoltzTraP2 interpolated the bands from 180 irreducible k-points. The sums over the Fermi surface are at 300 K, without spin–orbit coupling. The plasma frequency is Drude's, unscreened. All electrons are taken to have one mean free path λ, which isn't calculated. Correlations that make electrons heavier are left out."], "structure": {"cell": {"a": 4.288, "c": 10.198}, "sites": [["Sr", "2a", 0, 0, 0], ["Rh", "2a", 0, 0, 0.3458], ["Ge", "2a", 0, 0, 0.5924], ["Si", "4b", 0, 0.5, 0.2454]], "relaxed_in": "r²SCAN", "starting_structure": "a calculated one from the Open Quantum Materials Database"}, "values": {"plasma_frequency_eV": 4.06, "rms_fermi_velocity_1e5_m_per_s": 5.76, "resistivity_times_mean_free_path_1e-16_ohm_m2": 18.5, "lowest_plasma_frequency_eV": 3.91, "highest_plasma_frequency_eV": 4.34, "resistivity_times_mean_free_path_along_best_axis_1e-16_ohm_m2": 16.6, "resistivity_times_mean_free_path_along_worst_axis_1e-16_ohm_m2": 19.7}, "ground_state": {"method": "r²SCAN", "program": "dft", "energy_above_hull_meV_per_atom": 43, "magnetic_order": "none"}, "notes_on_the_results": {"notes": ["The plasma frequency is 3.91 eV in the ab plane and 4.34 along c, with a root mean square of 4.06. On their own k-mesh, these sums have 0.36 states per eV and atom at the Fermi level.", "The resistivity times λ is 19.7 × 10⁻¹⁶ Ω m² in the ab plane and 16.6 along c, with a harmonic mean of 18.5."]}, "run_times": {"this_property": ["r²SCAN single point with band energies, 3 runs (5 atoms, 512 k-points): from 12 s (bands at 89 k-points) to 26 s (bands at 320 k-points) on 4 vCPUs (AMD EPYC), summing to 57 s.", "BoltzTraP2, band interpolation and Boltzmann transport, 2 runs (5 atoms, 4 bands): 7 s (180 irreducible k-points) and 9 s (89 irreducible k-points) on 4 vCPUs (Intel Xeon).", "Together these used 4.9 vCPU-minutes."]}}